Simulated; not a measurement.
{"formula": "PdCu2Ag", "space_group": "Cmmm", "property": "relaxed structure and formation energy", "method": {"name": "r²SCAN", "program": "dft", "known_error": "On alloys and other crystals with few anions or none in our tests, it missed measured formation enthalpies by 0.05 eV per atom and volumes by 1.5% on average. Its competing phases and elements may have used any of our builds. Put on one zero, their energies agreed within 0.13 meV per atom in nine of ten, but about one magnetic run in fifty ended in another state."}, "notes": ["A learned potential took the relaxation's first steps, and DFT finished it. No distortion of lower symmetry was looked for, except any that an order of spins or orbitals brings, so the crystal may be unstable against one.", "The hull is built from a list of measured and predicted phases of these elements, in the same method. Most of those were relaxed by a learned potential and then loosely by DFT, which in a few left the potential's cell as it was.", "In our tests the cohesive energies of 22 transition metals missed by 0.4 eV per atom on average, and a compound carries its elements' errors in proportion.", "The states at the Fermi level are averaged over about 0.1 eV.", "The formation energy is relative to fcc Pd (ferromagnetic in r²SCAN, unlike the real metal; the moments lower that metal by about 10 meV per Pd atom), fcc Cu and fcc Ag."], "caution": "Some of these results are doubtful; see the notes after them.", "structure": {"cell": {"a": 5.62, "b": 6.903, "c": 2.836}, "sites": [["Pd", "2a", 0, 0, 0], ["Cu", "4f", 0.25, 0.25, 0.5], ["Ag", "2b", 0.5, 0, 0]], "relaxed_in": "r²SCAN", "before_relaxation": {"source": "a calculated one from the Alexandria database", "space_group": "Cmmm", "cell": {"a": 5.691, "b": 7.05, "c": 2.852}, "sites": [["Pd", "2a", 0, 0, 0], ["Cu", "4f", 0.25, 0.25, 0.5], ["Ag", "2b", 0.5, 0, 0]]}}, "values": {"formation_energy_eV_per_atom": -0.031, "energy_above_hull_meV_per_atom": 61, "cohesive_energy_eV_per_atom": 3.72, "band_gap_eV": 0.0, "states_at_fermi_level_per_eV_per_atom": 0.26, "unenhanced_sommerfeld_coefficient_mJ_per_K2_per_mol_of_atoms": 0.62, "density_g_per_cm3": 10.31, "volume_Å3_per_atom": 13.75, "magnetic_order": "none", "dimensions_of_bonding": 3, "is_polar": false, "nearest_neighbours_Å": {"Cu–Ag": 2.64, "Pd–Cu": 2.64}, "neighbours": {"Pd": "8 Cu at 2.64 Å, 2 Ag at 2.81 Å and 2 Pd at 2.84 Å [cuboctahedron]", "Cu": "4 Pd at 2.64 Å, 4 Ag at 2.64 Å and 4 Cu (2 at 2.81 and 2 at 2.84 Å) [cuboctahedron]", "Ag": "8 Cu at 2.64 Å, 2 Pd at 2.81 Å and 2 Ag at 2.84 Å [cuboctahedron]"}, "lowest_mixture_of_other_formulas": [{"formula": "PdCu3", "space_group": "P4/mmm", "share_of_atoms": 0.667, "formation_energy_eV_per_atom": -0.102, "structure_is_from": "the Materials Project"}, {"formula": "PdAg3", "space_group": "P4/mmm", "share_of_atoms": 0.333, "formation_energy_eV_per_atom": -0.075, "structure_is_by_analogy": true}], "energy_above_that_mixture_meV_per_atom": 61}, "notes_on_the_results": {"notes": ["Another structure of this formula, one built by analogy with a form of PdCu₂Au, in space group Fm-3m, lies 2 meV per atom above the crystal, which counts as a tie, and has nearly the same volume.", "No lower state came from starting with parallel spins."]}, "run_times": {"relaxation_and_ground_state": ["The learned potential PET-MAD, first guess at the structure, which DFT may not use (4 atoms): 15 s on 4 vCPUs (AMD EPYC).", "r²SCAN single point, 4 runs (4 atoms): from 6 s (168 k-points, spin-polarised) to 10 s (576 k-points, spin-polarised, light settings) on 4 vCPUs (AMD EPYC), summing to 31 s.", "r²SCAN relaxation (4 atoms, 704 k-points, 7 steps): 17 s on 4 vCPUs (AMD EPYC).", "r²SCAN relaxation (4 atoms, 3,744 k-points, 7 steps): 22 s on 16 vCPUs (AMD EPYC).", "r²SCAN single point with band energies (4 atoms, 784 k-points, bands at 611 k-points): 15 s on 4 vCPUs (AMD EPYC).", "Together these used 11 vCPU-minutes."]}}